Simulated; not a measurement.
{"formula": "BiMn2O5", "space_group": "Pbam", "property": "the electronic and static permittivities, Born charges and optical vibrations at Γ", "method": {"name": "the dielectric response, starting from the crystal as relaxed in r²SCAN+D3", "program": "our DFT code", "run_in": "r²SCAN+D3, with HSE06's ε∞", "by_quantity": ["birefringence: HSE06, on the structure from r²SCAN+D3, of the electrons alone, at long wavelengths; in size", "electronic permittivity: HSE06, on the structure from r²SCAN+D3", "refractive index: HSE06, on the structure from r²SCAN+D3, of the electrons alone, at long wavelengths"], "in_general": "Perturbation theory gives the electronic permittivity and, except in most magnets, the Born charges. Where it can't take the ground state's functional, another stands in. Harmonic vibrations give the ions' part. Against measurements, r²SCAN's electronic permittivity was typically 5% off (HSE06's 2%), at worst 31% high or 66% low, and the top frequency 3%. Across 120 crystals, r²SCAN's static permittivity was typically 4% off below 20, and 21% above. Our DFT code gives the electrons' response and force constants. A repeat uses VASP. Our own scripts take slopes where runs give only forces or Berry phases, impose symmetry and sum rules, find the modes, and apply Gonze and Lee's formulas."}, "structure": {"cell": {"a": 7.494, "b": 8.54, "c": 5.721}, "sites": [["Bi", "4g", 0.1552, 0.3331, 0], ["Mn", "4e", 0, 0, 0.26], ["Mn", "4h", 0.0943, 0.649, 0.5], ["O", "4f", 0, 0.5, 0.2849], ["O", "4g", 0.155, 0.0545, 0], ["O", "4h", 0.1458, 0.0725, 0.5], ["O", "8i", 0.1112, 0.7997, 0.2541]], "relaxed_in": "r²SCAN+D3", "starting_structure": "a measured one from the Crystallography Open Database"}, "values": {"electronic_permittivity": "6.36 (in HSE06, on the structure from r²SCAN+D3)", "static_permittivity": 25.5, "refractive_index": "2.522 (in HSE06, on the structure from r²SCAN+D3)", "birefringence": "0.26 (in HSE06, on the structure from r²SCAN+D3)", "lowest_optical_vibration_at_Γ_in_cm⁻¹": "72 (in r²SCAN+D3)", "highest_vibration_at_Γ_without_the_longitudinal_shift_in_cm⁻¹": "683 (in r²SCAN+D3)", "highest_vibration_at_Γ_with_the_longitudinal_shift_in_cm⁻¹": 719}, "notes_on_the_results": {"notes": ["Our DFT code calculated the vibrations at Γ and the Born charges in r²SCAN+D3, from the forces and the Berry phases with atoms moved, for the relaxed crystal, in its magnetic order and averaged over that order's domains. Perturbation theory here doesn't take that functional with spin, so the electronic permittivity is HSE06's, on the same structure. The field's k-mesh was a little too coarse. So the response is corrected by half of the change that PBEsol+U shows from that mesh to a converged one, since HSE06's electronic permittivity changed by about that share in our tests. Uncorrected, its mean is 6.26. In our tests HSE06's electronic permittivity was 5% below the measured one in MnO, and 7 to 25% below PBEsol+U's in four oxides.", "Electronic permittivity ε∞, with the ions held: 5.53 along a, 6.73 along b and 6.82 along c, with a mean of 6.36. Well below the gap and above the vibrations, the mean gives a refractive index of 2.522, and the birefringence is 0.260.", "Born charges in e, as means over directions, with their range over an element's sites: Bi +5.10, Mn +3.48 to +4.38, O −2.77 to −2.24.", "Static permittivity, with the ions free and the cell held: 25.2 along a, 30.1 along b and 21.2 along c, with a mean of 25.5. Of the 19.1 that the ions add to the mean, 3.28 comes from the vibration at 103 cm⁻¹ (kinetic energy 49% Bi, 31% Mn and 20% O), 2.58 from that at 81 cm⁻¹ (75% Bi and 17% Mn) and 2.19 from that at 406 cm⁻¹ (72% O and 28% Mn). The lowest vibration that adds 0.1 or more is at 72 cm⁻¹ (66% Bi, 17% O and 17% Mn), and adds 1.25. The polar vibrations' mean frequency, weighted by what each adds and taken over inverse squares, is 127 cm⁻¹.", "Optical vibrations at Γ, without the longitudinal shift, run from 72 to 683 cm⁻¹, and number 93. The lowest one's kinetic energy is 66% Bi, 17% O and 17% Mn, and the highest one's 94% O. With the field that a long polar wave brings, the highest frequency in any direction is 719 cm⁻¹, and that vibration's kinetic energy is 75% O and 24% Mn.", "For comparison, the crystal was relaxed again and calculated wholly in PBEsol, with a U of 3.9 eV on Mn, without dispersion forces. Its volume there is 1.5% larger. That gives a mean electronic permittivity of 7.78 and a static one of 25.0, with the lowest vibration at 67 cm⁻¹."], "on_the_method": {"caveats": ["Our DFT code calculated the vibrations at Γ and the Born charges in r²SCAN+D3, from the forces and the Berry phases with atoms moved, for the relaxed crystal, in its magnetic order and averaged over that order's domains. Perturbation theory here doesn't take that functional with spin, so the electronic permittivity is HSE06's, on the same structure. The field's k-mesh was a little too coarse. So the response is corrected by half of the change that PBEsol+U shows from that mesh to a converged one, since HSE06's electronic permittivity changed by about that share in our tests. Uncorrected, its mean is 6.26. In our tests HSE06's electronic permittivity was 5% below the measured one in MnO, and 7 to 25% below PBEsol+U's in four oxides."]}}, "run_times": {"this_calculation": ["Our DFT code, r²SCAN+D3 finite-difference Γ-point phonons with their ground state (64 atoms, 24 k-points, spin-polarised): 2.5 h on 16 vCPUs (AMD EPYC).", "Our DFT code, r²SCAN+D3 single point with Berry-phase polarisation, 57 runs (64 atoms, 36 k-points, spin-polarised): 8.0 to 39 min each on 16 vCPUs, summing to 15 h.", "Our DFT code, HSE06 single point (64 atoms, 8 k-points, spin-polarised): 2.3 min on 16 vCPUs (AMD EPYC).", "Our DFT code, HSE06 DFPT permittivity and Born charges with their ground state (64 atoms, 8 k-points, spin-polarised): 2.5 h on 32 vCPUs (Intel Xeon).", "Our DFT code, PBEsol+U single point, 4 runs (64 atoms, spin-polarised): from 18 s (16 k-points) to 2.5 min (75 k-points) on 16 vCPUs, summing to 4.3 min.", "Our DFT code, PBEsol+U search for the lowest filling of the orbitals (64 atoms, 4 k-points, spin-polarised, light settings): 56 s on 4 vCPUs (AMD EPYC).", "Our DFT code, PBEsol+U single point with band energies, 6 runs (64 atoms, 75 k-points, spin-polarised): from 2.1 min to 2.9 min (both of those: bands at 26 k-points) on 16 vCPUs, summing to 14 min.", "Our DFT code, PBEsol+U DFPT permittivity and Born charges with their ground state (64 atoms, 8 k-points, spin-polarised): 12 min on 16 vCPUs (AMD EPYC).", "Our DFT code, PBEsol+U DFPT permittivity and Born charges with their ground state (64 atoms, 24 k-points, 192-point k-mesh for the field's response in a reduced basis, spin-polarised): 16 min on 32 vCPUs (AMD EPYC).", "Our DFT code, PBEsol+U relaxation (64 atoms, 16 k-points, spin-polarised, 7 steps): 51 s on 16 vCPUs (AMD EPYC).", "Our DFT code, PBEsol+U DFPT Γ-point phonons, permittivity and Born charges with their ground state (64 atoms, 24 k-points, 192-point k-mesh for the field's response in a reduced basis, spin-polarised): 3.2 h on 32 vCPUs (AMD EPYC).", "Together these used 483 vCPU-hours."]}}